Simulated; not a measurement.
{"material": "amorphous Ge₄₂Sb₇Te₃₀Se₂₁", "family": "selector and phase-change alloys", "design": {"base": "Ge", "second": "Se", "second_percent": 21, "third": "Te", "third_percent": 30, "fourth": "Sb", "fourth_percent": 7}, "nominal_atomic_percent": {"Ge": 42.0, "Sb": 7.0, "Se": 21.0, "Te": 30.0}, "method": "One cell of this glass, which learned potentials quenched from the melt and DFT then relaxed. One cell's values scatter about the glass's. The melts were cooled under a load, which was chosen to bring six trial glasses near their measured densities. So fast a quench leaves more disorder than a real glass has, and the composition may really crystallise or unmix. VASP then calculated the cells in r²SCAN+rVV10 at one k-point, without spin. A cell counts as relaxed if no force is over 0.15 eV/Å. A learned potential proposes how the ions follow a strain or a field, and directions in which it slides are pinned. That can leave one cell's modulus a fifth too high. The moduli are Voigt's averages, an upper bound. Neighbours are counted within 0.4 Å of the sum of their covalent radii but not across four-membered rings, and their means are over the atoms. The mean bond length averages each kind of bond's median. The formation energy is from the elements' crystals and molecules, whose runs had their own cutoff and k-meshes, with no correction. The electrons' responses are plain r²SCAN's. The spectrum is of independent electrons on a finer mesh, with the empty bands raised by HSE06's shift. Tauc's line is fitted where α is 100,000 to 400,000 per cm. The index is at 1550 nm, from that spectrum alone. The index leaves out the defects' absorption, below the Tauc gap or under 0.25 eV in r²SCAN. A nearly gapless cell's index can be a fifth from the others'.", "check_against_measurements": {"summary": "Against measurements on chalcogenide films and glasses, this method's mean error, and its root-mean-square error in a change, were: density 3% low and 4% (32 cases, and 1 with no value); Young's modulus 14% low and 20% (32 cases); index 7% high and 11% (18 cases); dielectric constant κ 4% high and 24% (8 cases, and 2 with no value); Tauc gap 22% low and 29% (27 cases). Over amorphous materials of all sorts, they were 1% high and 2% for 50 bond lengths, and 1% high and 13% for 53 coordination numbers. Between like materials the Tauc gap did no better than predicting no change. There were too few cases to judge dielectric constant κ. No formation energy or thermal conductivity was compared.", "properties": {"density": {"bar": "met", "least_change_taken_as_resolved": "10%"}, "Young's modulus": {"bar": "missed, with an error in a change of 20%, against a bar of 13% and 44% for predicting no change", "least_change_taken_as_resolved": "22%"}, "refractive index": {"bar": "missed, with an error in a change of 11%, against a bar of 3.5% and 22% for predicting no change", "least_change_taken_as_resolved": "13%"}, "mean bond length": {"bar": "missed, with an error in a change of 2.7% among films, against a bar of 2% and 22% for predicting no change", "least_change_taken_as_resolved": "4%"}, "mean coordination number": {"bar": "missed, with an error in a change of 13% (15% among films), against a bar of 10% and 69% for predicting no change", "least_change_taken_as_resolved": "17%"}}, "failed": {"Tauc gap, between like materials": "an error in a change of 29%, against a bar of 9% and 24% for predicting no change"}}, "atoms_in_the_cell": {"Ge": 42, "Sb": 8, "Se": 21, "Te": 30}, "density_g_per_cm3": 5.326, "youngs_modulus_gpa": 29.385, "mean_coordination": 2.871, "mean_bond_length_angstrom": 2.629, "formation_energy_ev_per_atom": -0.016, "static_dielectric_constant": 29.055, "refractive_index": 4.499, "tauc_gap_ev": 0.528, "bulk_modulus_gpa": 22.168, "shear_modulus_gpa": 11.487, "electronic_dielectric_constant": 16.59, "hse06_gap_between_levels_at_gamma_ev": 0.773, "failures": [], "structure_from_the_learned_potential": {"cubic_cell_side_angstrom": 14.343, "positions_angstrom": {"Ge": [[11.021, 13.825, 10.951], [9.653, 2.312, 8.692], [5.935, 8.541, 2.502], [10.514, 11.418, 11.798], [11.171, 7.377, 2.384], [4.082, 13.672, 10.843], [8.569, 11.402, 13.602], [5.228, 11.019, 7.647], [3.168, 6.679, 1.38], [10.491, 5.145, 1.374], [8.971, 5.781, 9.289], [10.004, 2.57, 12.323], [6.168, 0.769, 6.474], [7.365, 7.374, 7.403], [2.775, 14.33, 7.702], [2.876, 0.994, 0.218], [0.355, 13.5, 10.92], [4.033, 5.894, 5.537], [13.76, 11.72, 4.879], [1.718, 5.415, 14.212], [11.235, 4.743, 4.843], [8.939, 13.21, 4.592], [5.364, 6.998, 11.384], [1.814, 3.385, 3.472], [11.614, 11.268, 8.446], [1.933, 8.15, 2.964], [1.21, 10.31, 1.789], [14.05, 7.895, 12.368], [1.709, 10.492, 13.637], [0.521, 2.77, 11.61], [1.517, 13.805, 3.272], [8.467, 0.626, 1.301], [10.005, 1.861, 2.905], [13.46, 11.675, 2.378], [12.605, 9.853, 11.558], [13.222, 8.431, 6.461], [4.925, 10.368, 10.907], [7.394, 6.736, 3.38], [9.067, 10.797, 3.775], [0.347, 6.269, 3.705], [10.954, 11.291, 2.062], [10.67, 1.261, 6.574]], "Sb": [[9.305, 10.423, 9.615], [3.255, 3.595, 8.722], [1.817, 6.249, 9.808], [10.517, 8.01, 10.653], [13.292, 4.661, 7.766], [8.9, 7.226, 12.961], [5.994, 14.155, 0.211], [3.338, 9.484, 8.848]], "Se": [[13.035, 8.151, 3.702], [13.729, 6.222, 10.68], [2.001, 8.574, 12.211], [3.624, 3.42, 6.211], [7.233, 13.196, 12.503], [8.979, 0.807, 10.521], [1.981, 0.765, 12.064], [10.857, 5.509, 13.398], [14.16, 11.708, 12.786], [6.042, 12.138, 9.664], [6.649, 5.804, 5.482], [14.034, 6.658, 0.115], [11.753, 3.17, 1.845], [5.003, 2.019, 13.711], [14.083, 13.91, 1.696], [11.067, 14.246, 3.903], [10.028, 13.058, 0.555], [6.85, 9.037, 11.319], [2.802, 11.872, 2.695], [12.828, 3.042, 5.808], [2.298, 12.506, 9.441]], "Te": [[4.905, 7.04, 8.55], [9.044, 3.066, 5.066], [10.986, 4.012, 10.232], [5.071, 1.193, 9.051], [4.487, 12.892, 5.99], [0.796, 2.192, 8.915], [7.167, 9.855, 6.339], [7.896, 4.854, 1.638], [5.128, 7.79, 0.161], [4.082, 8.879, 4.307], [6.984, 0.153, 3.452], [12.276, 13.826, 8.609], [7.046, 10.823, 2.016], [4.059, 11.585, 13.178], [4.14, 4.772, 2.921], [0.343, 14.032, 5.626], [7.355, 5.206, 11.629], [13.774, 9.961, 9.16], [11.446, 10.946, 5.854], [3.419, 1.175, 3.305], [0.888, 6.385, 6.43], [10.991, 6.281, 7.12], [9.495, 7.911, 4.305], [2.852, 4.649, 11.943], [11.098, 9.179, 0.445], [12.346, 1.088, 12.531], [8.485, 13.704, 7.148], [1.09, 10.026, 5.842], [7.5, 3.657, 8.164], [1.038, 3.046, 0.772]]}}, "structure_relaxed_by_dft": {"cubic_cell_side_angstrom": 14.367, "positions_angstrom": {"Ge": [[11.089, 13.794, 11.132], [9.779, 2.078, 8.793], [5.932, 8.593, 2.436], [10.554, 11.425, 11.987], [11.166, 7.426, 2.399], [4.22, 13.746, 10.827], [8.46, 11.248, 13.789], [5.25, 10.992, 7.749], [3.164, 6.664, 1.353], [10.608, 5.213, 1.312], [8.986, 5.669, 9.222], [10.058, 2.549, 12.424], [6.171, 0.68, 6.5], [7.31, 7.258, 7.405], [2.809, 14.362, 7.668], [2.918, 0.978, 0.106], [0.417, 13.594, 10.943], [3.935, 5.841, 5.448], [13.814, 11.682, 4.901], [1.704, 5.441, 14.185], [11.269, 4.825, 4.813], [9.013, 13.361, 4.536], [5.337, 7.006, 11.352], [1.782, 3.37, 3.414], [11.631, 11.276, 8.492], [1.94, 8.183, 2.881], [1.18, 10.349, 1.729], [14.057, 7.938, 12.381], [1.72, 10.576, 13.618], [0.462, 2.779, 11.678], [1.519, 13.833, 3.266], [8.516, 0.604, 1.322], [10.047, 2.033, 2.841], [13.467, 11.697, 2.377], [12.41, 9.688, 11.547], [13.235, 8.486, 6.523], [4.946, 10.422, 10.997], [7.373, 6.748, 3.331], [9.023, 10.854, 3.96], [0.264, 6.377, 3.684], [10.926, 11.281, 2.13], [10.795, 1.293, 6.485]], "Sb": [[9.354, 10.502, 9.75], [3.091, 3.642, 8.776], [1.752, 6.251, 9.756], [10.501, 7.955, 10.523], [13.356, 4.623, 7.772], [8.923, 7.167, 12.887], [6.07, 14.303, 0.227], [3.304, 9.553, 8.973]], "Se": [[13.001, 8.279, 3.695], [13.729, 6.172, 10.761], [1.985, 8.629, 12.226], [3.595, 3.389, 6.257], [7.212, 13.077, 12.611], [9.006, 0.692, 10.73], [2.04, 0.869, 12.042], [10.947, 5.547, 13.333], [14.286, 11.852, 12.736], [6.07, 12.188, 9.727], [6.549, 5.787, 5.398], [14.069, 6.765, 0.13], [11.896, 3.275, 1.823], [5.003, 2.062, 13.59], [14.087, 13.948, 1.714], [11.145, 0.117, 3.906], [10.041, 12.969, 0.56], [6.84, 9.027, 11.312], [2.791, 11.905, 2.658], [12.903, 3.104, 5.726], [2.348, 12.561, 9.456]], "Te": [[4.832, 7.087, 8.518], [9.052, 3.154, 5.136], [11.027, 3.944, 10.271], [5.133, 1.238, 9.027], [4.525, 12.803, 6.025], [0.705, 2.125, 8.95], [7.246, 9.825, 6.522], [8.008, 4.836, 1.624], [5.093, 7.807, 0.092], [4.063, 8.904, 4.264], [6.991, 0.288, 3.469], [12.206, 13.821, 8.712], [6.952, 10.992, 2.158], [4.143, 11.571, 13.295], [4.152, 4.727, 2.861], [0.356, 13.994, 5.645], [7.315, 5.153, 11.559], [13.763, 9.921, 9.224], [11.458, 10.967, 5.887], [3.418, 1.198, 3.378], [0.837, 6.461, 6.376], [11.086, 6.317, 7.114], [9.494, 7.806, 4.335], [2.862, 4.698, 11.931], [11.071, 9.177, 0.45], [12.419, 1.088, 12.712], [8.525, 13.763, 7.13], [1.132, 10.022, 5.923], [7.669, 3.497, 8.01], [1.06, 3.049, 0.695]]}}, "run_times": ["melt and quench on a learned NEP in LAMMPS, and an anneal on PET-MAD-S 1.6, 6 runs (99 to 101 atoms): 1,064 to 1,320 s each on 4 vCPUs (AMD EPYC).", "r²SCAN+rVV10 relaxation in VASP, 6 runs (99 to 101 atoms): 327 to 1,062 s each on 16 vCPUs (AMD EPYC, Intel Xeon).", "r²SCAN response to a field in VASP, with no result, 2 runs: 60 to 10,186 s each on 16 vCPUs (AMD EPYC, Intel Xeon).", "r²SCAN+rVV10 elastic constants in VASP, 6 runs (99 to 101 atoms): 759 to 1,100 s each on 16 vCPUs (AMD EPYC, Intel Xeon).", "HSE06 levels in VASP, 4 runs (99 to 101 atoms): 151 to 241 s each on 16 vCPUs (AMD EPYC, Intel Xeon).", "r²SCAN optical spectrum in VASP, 4 runs (99 to 101 atoms): 382 to 635 s each on 16 vCPUs (AMD EPYC, Intel Xeon).", "r²SCAN response to a field in VASP, 2 runs (101 atoms): 2,544 to 2,712 s each on 16 vCPUs (AMD EPYC, Intel Xeon).", "r²SCAN+rVV10 force constants in VASP, 2 runs (101 atoms): 613 to 711 s each on 16 vCPUs (AMD EPYC)."]}